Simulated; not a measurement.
{"formula": "CaSiO3", "space_group": "P2_1/c", "property": "surface energy and band edges", "of": {"face": "(0 0 1)", "termination": "O, with Ca at 0.51 Å and SiO at 1.32 Å beneath it as cut"}, "method": {"name": "r²SCAN on a slab, with HSE06 for the band edges that are marked so", "program": "dft", "known_error": "In our tests on ten faces, ionisation energies were on average 0.4 eV off in HSE06 and 0.8 in r²SCAN, and up to 1.1 and 1.7 too low (MgO), and seven faces' affinities 0.3 and 0.4 eV off on average, and up to 0.9 and 1.2; the surface energy is untested."}, "notes": ["The band edges are the crystal's own, and leave out the face's states in the gap.", "The cut isn't flat, but goes round some atoms.", "The cut breaks 19.3 Ca–O (2.42 to 2.60 Å) bonds per nm², for the two new faces together.", "The slab is bare and stoichiometric. A learned potential (PET-OMat) chose its cut and starting positions, from which r²SCAN relaxed it, with its middle held. A reconstruction may have been missed.", "The remaining notes are on the crystal's structure and ground state.", "The gap in r²SCAN is typically 20 to 30% too narrow, by our tests."], "caution": "Some of these results are doubtful; see the notes after them.", "structure": {"cell": {"a": 7.075, "b": 7.32, "c": 15.417, "beta": 95.51}, "sites": [["Ca", "4e", 0.0289, 0.1246, 0.2527], ["Ca", "4e", 0.2601, 0.6266, 0.5998], ["Ca", "4e", 0.2632, 0.1218, 0.602], ["Si", "4e", 0.2306, 0.1584, 0.9075], ["Si", "4e", 0.2306, 0.5924, 0.9076], ["Si", "4e", 0.4434, 0.6238, 0.3015], ["O", "4e", 0.0346, 0.6392, 0.8494], ["O", "4e", 0.0358, 0.1124, 0.8479], ["O", "4e", 0.2337, 0.1223, 0.0092], ["O", "4e", 0.2369, 0.6278, 0.0099], ["O", "4e", 0.2725, 0.1242, 0.39], ["O", "4e", 0.2997, 0.6238, 0.2144], ["O", "4e", 0.3299, 0.1253, 0.201], ["O", "4e", 0.4063, 0.6967, 0.8644], ["O", "4e", 0.4076, 0.0556, 0.8642]], "relaxed_in": "r²SCAN", "starting_structure": "a measured one from the Crystallography Open Database", "slab": {"atoms": 120, "thickness_A": 30.7, "surface_cell": {"a": 7.08, "b": 7.32, "gamma": 90.0}}}, "values": {"surface_energy_J_per_m2": 0.79, "ionisation_energy_eV": 6.56, "electron_affinity_eV": 0.95, "ionisation_energy_hse06_eV": 7.35, "electron_affinity_hse06_eV": 0.64, "gap_at_face_eV": 4.88, "filled_surface_states_above_valence_top_eV": 0.47, "empty_surface_states_below_conduction_bottom_eV": 0.25, "tensile_surface_stress_averaged_over_directions_N_per_m": 0.5, "outer_atoms_move_out_from_slab_middle_A": {"O": -0.15}}, "ground_state": {"method": "r²SCAN", "program": "dft", "energy_above_hull_meV_per_atom": 0, "magnetic_order": "none"}, "notes_on_the_results": {"notes": ["The lowest of the face's empty states lies only 1.20 eV under the vacuum level, and so may reach well outside the face."]}, "run_times": {"this_property": ["The learned potential PET-OMat, first guess at the structure, which DFT may not use (60 atoms): 17 s on 4 vCPUs (Intel Xeon).", "The learned potential PET-OMat, screening and relaxations of candidate slabs, 4 runs: from 5.5 min (at most 128 atoms, 1 face) to 18 min (at most 200 atoms, 4 faces) on 16 vCPUs, summing to 41 min.", "r²SCAN relaxation in a fixed cell, 6 runs (cell with vacuum): from 22 s (60 atoms, 9 k-points, 5 steps) to 2.5 min (180 atoms, 6 k-points, 7 steps) on 16 vCPUs (AMD EPYC), summing to 7.7 min.", "r²SCAN single point, 11 runs: from 11 s (60 atoms, 18 k-points) to 1.9 min (180 atoms, 6 k-points, cell with vacuum) on 16 vCPUs (AMD EPYC), summing to 8.0 min.", "r²SCAN single point (60 atoms, 4 k-points, cell with vacuum): 26 s on 4 vCPUs (AMD EPYC).", "r²SCAN single point with band energies, 5 runs: from 10 s (60 atoms, 8 k-points, bands at 1 k-point) to 4.3 min (180 atoms, 6 k-points, bands at 14 k-points, cell with vacuum) on 16 vCPUs (AMD EPYC), summing to 11 min.", "HSE06 single point with band energies (60 atoms, 8 k-points, bands at 1 k-point): 35 s on 32 vCPUs (AMD EPYC).", "HSE06 single point, 3 runs (cell with vacuum): from 53 s (60 atoms, 4 k-points) to 8.2 min (120 atoms, 2 k-points) on 16 vCPUs, summing to 12 min.", "Together these used 21 vCPU-hours.", "These runs were for 3 cuts of its faces together."]}}